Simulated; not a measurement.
{"formula": "KTlCuBr6", "space_group": "P1", "property": "effective masses", "method": {"name": "r²SCAN+rVV10 without spin–orbit coupling or phonons, as the bare bands' conductivity masses, averaged over each edge's carriers at 300 K", "program": "The DFT code and BoltzTraP2 26.3.1"}, "notes": ["A carrier's mass is the harmonic mean over directions.", "The distance to the next band is the least at one k-point, among the states within 0.1 eV of the edge.", "Spin–orbit coupling on its heavy atoms can change the masses markedly.", "The moments are held in their order, which a real crystal may have lost at 300 K. Another order, even of nearly the same energy, can halve or double a heavy mass.", "Values are capped at 50 mₑ. A heavier mass is only rough, and the interpolation's noise can make it far too light.", "The remaining notes are on the crystal's structure and ground state.", "r²SCAN binds monovalent Cu in halides too weakly against divalent Cu and the metal, by 0.3 to 0.5 eV for each Cu atom in our tests against measurement. So it makes the real CuCl, CuBr and CuI unstable, and halides with less Cu too stable.", "Without a U, the gap in r²SCAN+rVV10 of a compound with moments on an open d shell can be several times too narrow.", "r²SCAN+rVV10 can choose the wrong magnetic order, or give one to a crystal that really has none."], "caution": "Some of these results are doubtful; see the notes after them.", "structure": {"cell": {"a": 6.738, "b": 6.744, "c": 6.952, "alpha": 93.92, "beta": 94.15, "gamma": 113.25}, "sites": [["K", "1a", 0, 0, 0], ["Tl", "1a", 0.656, 0.3396, 0.4992], ["Cu", "1a", 0.3017, 0.6868, 0.5064], ["Br", "1a", 0.338, 0.4189, 0.2743], ["Br", "1a", 0.3422, 0.0212, 0.6952], ["Br", "1a", 0.5794, 0.6544, 0.7311], ["Br", "1a", 0.6018, 0.0129, 0.2394], ["Br", "1a", 0.9758, 0.6615, 0.3107], ["Br", "1a", 0.989, 0.397, 0.7573]], "relaxed_in": "r²SCAN+rVV10", "starting_structure": "a calculated one from the Alexandria database"}, "values": {"electron_mass_mₑ": 11, "electron_masses_by_direction_mₑ": {"at 19° from [1−1−1]": 5.6, "along [111]": 10, "at 14° from [01−1]": "over 50"}, "electron_density_of_states_mass_mₑ": 7.4, "effective_density_of_conduction_states_at_300_K_per_cm3": 5.1e+20, "distance_to_the_next_conduction_band_of_its_spin_eV": 0.42, "hole_mass_mₑ": 15, "hole_masses_by_direction_mₑ": {"at 8° from a": 5.9, "at 22° from [111]": 38, "at 17° from [01−1]": "over 50"}, "hole_density_of_states_mass_mₑ": 9.8, "effective_density_of_valence_states_at_300_K_per_cm3": 7.7e+20, "distance_to_the_next_valence_band_of_its_spin_eV": 0.12}, "ground_state": {"method": "r²SCAN+rVV10", "program": "dft", "energy_above_hull_meV_per_atom": 44, "magnetic_order": "antiferromagnetic", "kind_of_order_is_decided_in_this_method": false}, "notes_on_the_results": {"notes": ["Electrons: 5.58 mₑ at 19° from [1−1−1], 10.4 along [111] and 740 at 14° from [01−1], with a harmonic mean of 10.8. Their density-of-states mass, with all bands and valleys, is 7.45 mₑ. At the edge's own wavevector, the next band of its spin lies 0.87 eV higher. Among the states within 0.1 eV of the edge, that vertical distance falls to about 0.42 eV.", "Holes: 5.91 mₑ at 8° from a, 37.7 at 22° from [111] and 100 at 17° from [01−1], with a harmonic mean of 14.6. Their density-of-states mass, with all bands and valleys, is 9.77 mₑ. At the edge's own wavevector, the next band of its spin lies 0.21 eV lower. Among the states within 0.1 eV of the edge, that vertical distance falls to about 0.12 eV.", "The gap of these bands, 0.94 eV, is well under HSE06's, 2.17, but HSE06 can overstate the gaps of such compounds, so either may be the nearer.", "The magnetic cell is twice as large as the crystal's primitive cell. That folds the bands, so the next band can be the same one, brought from another wavevector.", "The remaining notes are on the crystal's structure and ground state.", "The magnetic order is undecided, since the lowest states are too close to rank with confidence.", "The gap depends on the order: in r²SCAN+rVV10 and on the same k-points, another state, with a net moment of 1.0 μB per formula unit, has a gap that is 0.14 eV narrower."], "on_the_method": {"known_error": "We have no test on magnets or on bands as narrow as its electrons' and holes', whose masses depend strongly on the functional, and whose real carriers often hop as small polarons."}}, "run_times": {"this_property": ["r²SCAN+rVV10 single point with band energies, 5 runs (18 atoms, 84 k-points, spin-polarised): from 18 s (bands at 1 k-point) to 4.8 min (bands at 320 k-points) on 16 vCPUs, summing to 12 min.", "BoltzTraP2, band interpolation and Boltzmann transport (18 atoms, 12 bands, 264 irreducible k-points): 4 s on 4 vCPUs (Intel Xeon).", "Together these used 3.1 vCPU-hours."]}}